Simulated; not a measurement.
{"formula": "Y4InGe3", "space_group": "Pmm2", "property": "electric field gradients and quadrupole couplings", "method": {"name": "r²SCAN", "program": "dft", "known_error": "In our tests on 74 crystals, 83 quadrupole couplings of various elements lay typically 10% from the measured ones, and within 25% four times in five, though small ones can be far off."}, "notes": ["The gradients are for atoms at rest. Vzz is the tensor's principal value of largest size. A coupling is the size of eQVzz/h, for the isotope's tabulated quadrupole moment Q (Stone, IAEA, INDC(NDS)-0833, 2021). A site's number counts its element's sites in the structure's order.", "Spin–orbit coupling is left out, which can move the gradients at and beside In. In our tests it moved some heavy elements' by next to nothing, and Bi's in Bi₂Se₃ by over half."], "caution": "Some of these results are doubtful; see the notes after them.", "values": {"sites": {"Y1": {"Vzz_1e21_V_per_m2": -0.43, "asymmetry": 0.38}, "Y2": {"Vzz_1e21_V_per_m2": 0.77, "asymmetry": 0.94}, "Y3": {"Vzz_1e21_V_per_m2": -0.16, "asymmetry": 0.77}, "Y4": {"Vzz_1e21_V_per_m2": -4.37, "asymmetry": 0.39}, "In": {"Vzz_1e21_V_per_m2": -11.0, "asymmetry": 0.76, "Vzz_axis": "along b", "isotope": "115In", "quadrupole_coupling_size_MHz": 205, "highest_NQR_line_MHz": 32.6}, "Ge1": {"Vzz_1e21_V_per_m2": -9.3, "asymmetry": 0.27, "isotope": "73Ge", "quadrupole_coupling_size_MHz": 44.1, "highest_NQR_line_MHz": 7.31}, "Ge2": {"Vzz_1e21_V_per_m2": -5.65, "asymmetry": 0.54, "isotope": "73Ge", "quadrupole_coupling_size_MHz": 26.8, "highest_NQR_line_MHz": 4.35}, "Ge3": {"Vzz_1e21_V_per_m2": -9.85, "asymmetry": 0.19, "isotope": "73Ge", "quadrupole_coupling_size_MHz": 46.7, "highest_NQR_line_MHz": 7.76}}}, "structure": {"cell": {"a": 4.038, "b": 4.359, "c": 10.944}, "sites": [["Y", "1a", 0, 0, 0], ["Y", "1b", 0, 0.5, 0.4874], ["Y", "1c", 0.5, 0, 0.2678], ["Y", "1d", 0.5, 0.5, 0.7773], ["In", "1a", 0, 0, 0.7108], ["Ge", "1b", 0, 0.5, 0.2167], ["Ge", "1c", 0.5, 0, 0.5398], ["Ge", "1d", 0.5, 0.5, 0.0501]], "relaxed_in": "r²SCAN", "starting_structure": "a guess, made by putting other elements into a structure that a learned potential had relaxed, and scaling its cell"}, "ground_state": {"method": "r²SCAN", "program": "dft", "energy_above_hull_meV_per_atom": 45, "magnetic_order": "none"}, "notes_on_the_results": {"notes": ["By Löwdin's projections, In's p orbital along the axis of Vzz holds 0.95 electrons, and the two across it 0.76 each on average. These counts move charge from anions to cations, so they compare only between sites with like neighbours, and to about 0.03 electron. In our tests an imbalance of under 0.2 electron followed the gradient poorly.", "At Y1, Y2, Y3, Y4, Ge1, Ge2 and Ge3, a coarser mesh of k-points may change the gradient by up to a quarter, or by 0.04 × 10²¹ V/m² where it is small.", "Where the asymmetry is near 1, Vzz's sign and axis say little."]}, "run_times": {"this_property": ["r²SCAN single point with electric field gradients, 2 runs (8 atoms): 19 s (2,100 k-points) and 22 s (968 k-points) on 16 vCPUs.", "r²SCAN single point (8 atoms, 432 k-points): 20 s on 4 vCPUs (AMD EPYC).", "Together these used 12 vCPU-minutes."]}}